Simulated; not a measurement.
{"formula": "VCr4Al", "space_group": "P4/mmm", "property": "magnetocrystalline anisotropy and orbital moments", "method": {"name": "r²SCAN with spin–orbit coupling, in the projected form, by second variation, summed by tetrahedra", "program": "dft", "known_error": "On 20 ferromagnetic metals in our tests, given their measured structures and orders, it had the measured easy direction for 16 and the anisotropy constant within a factor of two for 10, but another order can reverse its sign. r²SCAN has no unique form for spins that can tilt. On 60 random magnets with small cells, in the DFT code but with smearing, older PAW data and coarser k-meshes, the spin–orbit part in its multicollinear form, which we trust less, differed from the projected form's by a median of 21%, and had the other sign for 6. In the projected form, second variation came within 10% of self-consistent runs for 56 of the 58 of those that had both."}, "notes": ["The anisotropy field is 2K/M, the magnetic hardness is √(K/μ₀M²), and the bound on the energy product is for a coercivity as large as that field.", "The anisotropy is for 0 K, and includes the dipolar energy. We haven't tested the orbital moments against measurements.", "The remaining notes are on the crystal's structure and ground state.", "r²SCAN puts the magnetic metals Cr, Fe and Co too low in energy beside many of their compounds, so one that has been made can seem unstable, most of all where that element is among its competing phases.", "r²SCAN can give a metal moments that are too large, or that the real one lacks, and can choose the wrong order.", "r²SCAN's large moments on Cr made several metals' volumes over 5% too large in our tests."], "structure": {"cell": {"a": 2.98, "c": 8.987}, "sites": [["V", "1a", 0, 0, 0], ["Cr", "2g", 0, 0, 0.3234], ["Cr", "2h", 0.5, 0.5, 0.1686], ["Al", "1d", 0.5, 0.5, 0.5]], "relaxed_in": "r²SCAN", "starting_structure": "a calculated one from the Alexandria database"}, "values": {"anisotropy_constant_MJ_per_m3": 0.18, "anisotropy_energy_meV_per_magnetic_atom": 0.018, "easy_axis": "c", "direction_is_clear_of_the_k_point_error": true, "anisotropy_field_T": 1.1, "magnetic_hardness_parameter": 1.19, "bound_on_the_energy_product_kJ_per_m3": 32, "spin_magnetisation_T": 0.4, "orbital_moments_μB": {"spins along c": {"V": -0.027, "Cr1": -0.01, "Cr2": -0.01}, "spins along a": {"V": -0.021, "Cr1": -0.009, "Cr2": -0.009}}}, "ground_state": {"method": "r²SCAN", "program": "dft", "energy_above_hull_meV_per_atom": 65, "magnetic_order": "ferrimagnetic"}, "notes_on_the_results": {"notes": ["In the calculated order, spins are opposed in all of the Cr1–Cr2 pairs at 2.52 Å and in all of the Cr2–V pairs at 2.60 Å. An element's sites are numbered as they come in the structure. The real crystal's pattern can be another.", "Spin–orbit coupling is added to the collinear state by second variation. In r²SCAN the spin moments within atomic spheres are V 1.53, Cr1 2.53, Cr2 −2.12, Al −0.07 μB. The magnetic atoms are taken to be those of V, Cr1 and Cr2.", "The easy axis is c. Spins at right angles to it, along a, cost 0.0180 meV per magnetic atom more, so K = 0.180 MJ/m³, to within about 0.006 from the k-points and how they are summed.", "In meV per magnetic atom, the energy along a less that along c is made of +0.0284 from spin–orbit coupling in second variation with smearing, +0.0008 from removing the smearing and −0.0113 from the dipolar fields between the atoms (without a sample's shape). Half the change in each element's spin–orbit energy is V +0.0125, Cr +0.0162, Al −0.0002. That splits what two elements cause together equally between them, and would add up to the first part if second order were exact.", "Orbital moments are means over a site's atoms, projected on orthogonalised (Löwdin) atomic orbitals, in second variation, and positive where parallel to the atom's spin.", "The dipolar part is summed over the spin density of the run without spin–orbit coupling. It leaves out each atom's field on itself, taking an atom to be all the points that lie nearest to it. With touching spheres as the atoms, it would be −0.0112 meV per magnetic atom, in place of −0.0113.", "In its projected form, r²SCAN sees the spin density only along the direction that is being tested, so a tilt of the spins away from that direction has no exchange field.", "The finest k-mesh has 3,888 points. The directions' energies are summed on it by tetrahedra, which have no smearing but converge more slowly with the k-mesh. The density, the spin and orbital moments and the elements' shares have a Gaussian smearing of 0.1 eV. The PAW data and the cutoff, of 528 eV, are the defaults of the DFT code."]}, "run_times": {"this_property": ["r²SCAN single point (6 atoms, 486 k-points, spin-polarised): 10 s on 4 vCPUs (Intel Xeon).", "NumPy and SciPy, dipolar sum over the spin density: 2 s on 4 vCPUs (Intel Xeon).", "r²SCAN single point with force-theorem magnetic anisotropy, continued from the converged state (6 atoms, 486 k-points, 3,888-point k-mesh for the non-self-consistent bands, spin-polarised): 69 s on 4 vCPUs (Intel Xeon).", "Together these used 5.4 vCPU-minutes."]}}